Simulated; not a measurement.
{"formula": "NiTi4Te8", "space_group": "C2/m", "property": "band gap", "method": {"name": "HSE06, without phonons or spin–orbit coupling", "program": "dft", "known_error": "In our tests HSE06 left no gap in two magnets that are measured to have one of about 1 eV or more."}, "notes": ["The calculation keeps the crystal's symmetry, so it could miss a gap that needs orbitals or charges to order, or atoms to pair."], "caution": "The crystal's structure or ground state is in some doubt; see the notes after the results.", "structure": {"cell": {"a": 12.637, "b": 7.642, "c": 9.102, "beta": 133.65}, "sites": [["Ni", "2a", 0, 0, 0], ["Ti", "4h", 0, 0.2621, 0.5], ["Ti", "4i", 0.2528, 0, 0.0071], ["Te", "4i", 0.0451, 0, 0.3341], ["Te", "4i", 0.4483, 0, 0.6681], ["Te", "8j", 0.2011, 0.2516, 0.1687]], "relaxed_in": "r²SCAN+rVV10", "starting_structure": "a guess, made by putting other elements into another crystal's structure, and relaxing or resizing it with learned potentials"}, "values": {"band_gap_eV": 0.0, "sizes_of_the_largest_moments_within_atomic_spheres_μB": {"Ni": 1.17, "Ti": 0.72}}, "ground_state": {"method": "r²SCAN+rVV10", "program": "dft", "energy_above_hull_meV_per_atom": 37, "band_gap_eV": 0.0, "band_gap_with_spin_orbit_eV": 0.0, "magnetic_order": "antiferromagnetic", "kind_of_order_is_decided_in_this_method": false}, "notes_on_the_results": {"notes": ["The remaining notes are on the crystal's structure and ground state.", "The magnetic order is undecided, since the lowest states are too close to rank with confidence. DFT often gives a metal weak moments that the real one lacks, so this one's may not be real."]}, "run_times": {"this_property": ["HSE06 single point with band energies, 2 runs (26 atoms, 24 k-points, bands at 11 k-points, spin-polarised): 2.2 to 5.5 min each on 32 vCPUs.", "PBEsol+U single point, 6 runs (26 atoms, 4 k-points, spin-polarised): 19 s to 2.8 min each on 4 vCPUs (Intel Xeon), summing to 8.0 min.", "PBEsol+U search for the lowest filling of the orbitals (26 atoms, 4 k-points, spin-polarised, light settings): 22 min on 4 vCPUs (Intel Xeon).", "Together these used 6.1 vCPU-hours."]}}